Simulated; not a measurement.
{"formula": "Fr3Sr2F7", "space_group": "I4/mmm", "property": "band gap", "method": {"name": "HSE06, without phonons or spin–orbit coupling, but for the values that name the coupling", "program": "dft"}, "notes": ["The change that spin–orbit coupling makes to the gap is from HSE06 made self-consistent with it.", "Coordinates of k are in the reciprocal axes of the conventional cell.", "The remaining notes are on the crystal's structure and ground state.", "Nearly all the compounds of Fr from which the hull is built are copies of like elements' compounds, so a missing competing phase is likelier than usual."], "structure": {"cell": {"a": 4.774, "c": 24.821}, "sites": [["Fr", "2a", 0, 0, 0], ["Fr", "4e", 0, 0, 0.1873], ["Sr", "4e", 0, 0, 0.403], ["F", "2b", 0, 0, 0.5], ["F", "4e", 0, 0, 0.3066], ["F", "8g", 0, 0.5, 0.0959]], "relaxed_in": "r²SCAN", "starting_structure": "a guess, made by putting other elements into another crystal's structure, with its cell estimated from like compounds, by learned potentials and a fit to DFT's volumes"}, "values": {"band_gap_eV": 7.27, "gap_type": "indirect", "valence_top_at": "zone-boundary point k = (0.5, 0.5, 0)", "conduction_bottom_at": "Γ", "least_direct_gap_eV": 7.37, "least_direct_gap_at": "Γ", "band_gap_with_spin_orbit_eV": 7.09, "least_direct_gap_with_spin_orbit_eV": 7.14}, "ground_state": {"method": "r²SCAN", "program": "dft", "energy_above_hull_meV_per_atom": 5, "band_gap_eV": 6.14, "band_gap_with_spin_orbit_eV": 6.03, "magnetic_order": "none"}, "notes_on_the_results": {"on_the_method": {"known_error": "In our tests on 19 halides to which it gave over 6 eV, HSE06 was 2 eV narrower than the measured gap on average."}}, "run_times": {"this_property": ["HSE06 single point with band energies, 2 runs (12 atoms, 25 k-points): 8 s (bands at 5 k-points) and 11 s (bands at 1 k-point) on 16 vCPUs (AMD EPYC).", "HSE06+SOC single point with band energies (12 atoms, 25 k-points, bands at 1 k-point): 4.3 min on 32 vCPUs (AMD EPYC).", "Together these used 2.4 vCPU-hours."]}}